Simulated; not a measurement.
{"material": "monolayer GaSe on RuAl(110)", "family": "contacts to monolayer semiconductors", "design": {"channel": "GaSe", "contact": "RuAl", "face": null}, "system": "monolayer GaSe on RuAl(110)", "channel": "GaSe", "contact": "RuAl", "contact_structure": "B2", "contact_face": "(110)", "method": "One unstrained sheet on a slab of the contact, relaxed in r²SCAN+rVV10 by our DFT code, with 0.1 eV of Gaussian smearing, from a structure that the learned potential PET-MAD had chosen and relaxed. The free sheet's HSE06 band edges, with spin–orbit shifts from r²SCAN in VASP, are placed by the electrostatic potential at the sheet's innermost atoms. The values are the cells' weighted mean.", "check_against_measurements": {"summary": "Against published spectra of 18 monolayers on clean conductors (such as those of Bruix et al.), hole barriers were 0.20 eV off (root mean square, and 0.64 at worst), and the change from one channel to another 0.13 eV off, while three monolayer transistors' electron barriers (Xing et al. and Liu et al.) were 0.16 to 0.63 eV under the calculated ones. The change from one contact to another is much less sure: in those spectra it was 0.23 eV off, no better than predicting no change (0.20), and in devices, mostly of thicker flakes that were calculated as one sheet, it was 0.34 eV off against 0.42, a gain that rests on one laboratory's series, with only 5 of 14 large calculated changes measured at half their size or more. One more measured contact gave no result, as its relaxation didn't settle. A later comparison, with one spectrum each of MoSSe, WSSe, PtTe₂, phosphorene, arsenene and PbI₂ (such as that of Sakano et al.), was worse: their hole barriers were 0.38 eV off (0.73 for phosphorene), and a change of channel 0.41 eV, against 0.73 for predicting none. Beyond those, only the dichalcogenides of Mo and W, PtSe₂, InSe and GaSe were compared. The other properties, the metallic compounds and most of the other contacts weren't.", "properties": {"electron barrier": {"bar": "missed, with an error of 0.23 eV in a change of contact in spectra, against 0.20 for predicting no change, though it met the bar in devices and, over all the spectra, for a change of channel", "least_change_taken_as_resolved": "0.45 eV"}, "hole barrier": {"bar": "missed, with an error of 0.23 eV in a change of contact in spectra, against 0.20 for predicting no change, though it met the bar in devices and, over all the spectra, for a change of channel", "least_change_taken_as_resolved": "0.45 eV"}}, "failed": {"a barrier's change between two contacts, against spectra": "an error in a change of 0.23 eV, against a bar of 0.40 and 0.20 for predicting no change, though it beat that against devices"}}, "limits": "This is an ideal, clean and static contact to an undoped sheet, unlike a metal that is evaporated straight onto one. The free sheet's edges are moved rigidly, which leaves out the contact's screening of the gap and the mixing of their states. Barriers read from transistors can be far lower. Only pure Fe, Co and Ni have spin, and no charge density wave is looked for, though a contact's free top layer can relax into one. The sheet can shift one thin slab's work function by up to about 0.3 eV.", "caution": "Some of these results are doubtful; see the notes after them.", "definitions": "The electron barrier is the sheet's conduction edge less the Fermi level, and the hole barrier the Fermi level less its valence edge. The spacing is between the two facing planes of atoms. The work of separation parts the two without letting either relax.", "free_sheet": {"structure": "GaSe type", "lattice_A": [3.75, 3.75], "ionisation_energy_eV": 6.312, "electron_affinity_eV": 3.324}, "values": {"electron_barrier_eV": 0.986, "hole_barrier_eV": 2.002, "work_function_of_slab_underside_eV": 4.866, "vacuum_level_change_on_adding_sheet_eV": -0.558, "rigid_work_of_separation_J_per_m2": 0.98, "spacing_between_outer_planes_A": 2.537}, "cells": [{"contact_thickness": "5 planes", "contact_strains": [0.0133, -0.0405], "area_A2": 97.44, "weight": 0.5, "values": {"electron_barrier_eV": 0.999, "hole_barrier_eV": 1.989, "work_function_of_slab_underside_eV": 4.873, "vacuum_level_change_on_adding_sheet_eV": -0.551, "rigid_work_of_separation_J_per_m2": 0.99, "spacing_between_outer_planes_A": 2.535}, "largest_force_eV_per_A": 0.028, "structure_from_learned_potential": {"cell_A": [[-1.875, 9.743, 0.0], [-9.376, -3.248, 0.0], [0.0, 0.0, 29.964]], "symbols": ["Ga", "Ga", "Se", "Se", "Ga", "Ga", "Se", "Se", "Ga", "Ga", "Se", "Se", "Ga", "Ga", "Se", "Se", "Ga", "Ga", "Se", "Se", "Ga", "Ga", "Se", "Se", "Ga", "Ga", "Se", "Se", "Ga", "Ga", "Se", "Se", "Ru", "Ru", "Ru", "Ru", "Ru", "Ru", "Ru", "Ru", "Al", "Al", "Al", "Al", "Al", "Al", "Al", "Al", "Ru", "Ru", "Ru", "Ru", "Ru", "Ru", "Ru", "Ru", "Al", "Al", "Al", "Al", "Al", "Al", "Al", "Al", "Ru", "Ru", "Ru", "Ru", "Ru", "Ru", "Ru", "Ru", "Al", "Al", "Al", "Al", "Al", "Al", "Al", "Al", "Ru", "Ru", "Ru", "Ru", "Ru", "Ru", "Ru", "Ru", "Al", "Al", "Al", "Al", "Al", "Al", "Al", "Al", "Ru", "Ru", "Ru", "Ru", "Ru", "Ru", "Ru", "Ru", "Al", "Al", "Al", "Al", "Al", "Al", "Al", "Al"], "positions_A": [[-16.105, 3.65, 21.805], [-16.067, 3.64, 19.39], [-16.053, 5.863, 22.856], [-16.054, 5.673, 17.989], [-17.919, 6.908, 21.634], [-17.919, 6.876, 19.169], [-17.962, 9.047, 22.871], [-18.126, 9.026, 17.984], [-12.327, 3.71, 21.73], [-12.336, 3.746, 19.291], [-12.322, 5.891, 22.821], [-12.186, 5.901, 17.958], [-14.202, 6.914, 21.568], [-14.184, 6.954, 19.046], [-14.218, 9.05, 22.816], [-14.413, 9.122, 17.718], [-16.106, 10.121, 21.672], [-16.181, 10.094, 19.195], [-16.061, 12.294, 22.866], [-16.072, 12.339, 18.211], [-8.592, 3.671, 21.751], [-8.631, 3.65, 19.302], [-8.604, 5.819, 22.964], [-8.374, 5.736, 18.011], [-10.391, 6.882, 21.632], [-10.294, 6.913, 19.144], [-10.456, 9.081, 22.748], [-10.494, 9.127, 18.045], [-12.382, 10.159, 21.619], [-12.504, 10.118, 19.141], [-12.35, 12.3, 22.866], [-12.411, 12.379, 18.076], [-4.709, -1.532, 15.623], [-8.648, -0.441, 15.629], [-0.056, -0.099, 15.616], [-3.958, 1.295, 15.57], [-7.912, 2.454, 15.616], [-3.274, 4.035, 15.566], [-7.334, 5.336, 15.621], [-2.556, 6.822, 15.537], [-4.965, 6.114, 15.444], [-7.068, -2.416, 15.399], [-9.615, 4.444, 15.372], [-2.387, -0.822, 15.374], [-6.328, 0.425, 15.384], [-1.562, 1.995, 15.37], [-5.634, 3.3, 15.368], [-0.88, 4.824, 15.406], [-4.571, 7.51, 13.363], [-6.68, -1.015, 13.363], [-9.258, 5.887, 13.363], [-1.992, 0.609, 13.363], [-5.977, 1.827, 13.363], [-1.289, 3.451, 13.363], [-5.274, 4.669, 13.363], [-9.962, 3.045, 13.363], [-2.93, 5.481, 13.403], [-6.914, 6.699, 13.403], [-7.618, 3.857, 13.403], [-2.227, 8.322, 13.403], [-4.336, -0.203, 13.403], [-9.024, -1.827, 13.403], [-3.633, 2.639, 13.403], [-8.321, 1.015, 13.403], [-2.578, 6.902, 11.252], [-6.563, 8.12, 11.252], [-7.266, 5.278, 11.252], [-11.251, 6.496, 11.252], [-3.985, 1.218, 11.252], [-8.672, -0.406, 11.252], [-3.282, 4.06, 11.252], [-7.969, 2.436, 11.252], [-10.313, 1.624, 11.24], [-4.922, 6.09, 11.24], [-5.625, 3.248, 11.24], [-9.61, 4.466, 11.24], [-4.219, 8.932, 11.24], [-8.907, 7.308, 11.24], [-1.641, 2.03, 11.24], [-6.328, 0.406, 11.24], [-9.962, 3.045, 9.125], [-4.571, 7.51, 9.125], [-5.274, 4.669, 9.125], [-9.258, 5.887, 9.125], [-1.992, 0.609, 9.125], [-6.68, -1.015, 9.125], [-1.289, 3.451, 9.125], [-5.977, 1.827, 9.125], [-8.321, 1.015, 9.115], [-2.93, 5.481, 9.115], [-3.633, 2.639, 9.115], [-7.618, 3.857, 9.115], [-2.227, 8.322, 9.115], [-6.914, 6.699, 9.115], [-9.024, -1.827, 9.115], [-4.336, -0.203, 9.115], [-7.969, 2.436, 7.0], [-2.578, 6.902, 7.0], [-3.282, 4.06, 7.0], [-7.266, 5.278, 7.0], [0.0, 0.0, 7.0], [-4.688, -1.624, 7.0], [-8.672, -0.406, 7.0], [-3.985, 1.218, 7.0], [-6.328, 0.406, 7.017], [-0.938, 4.872, 7.017], [-1.641, 2.03, 7.017], [-5.625, 3.248, 7.017], [-9.61, 4.466, 7.017], [-4.922, 6.09, 7.017], [-7.032, -2.436, 7.017], [-2.344, -0.812, 7.017]]}, "structure_after_dft": {"cell_A": [[-1.875, 9.743, 0.0], [-9.376, -3.248, 0.0], [0.0, 0.0, 29.964]], "symbols": ["Ga", "Ga", "Se", "Se", "Ga", "Ga", "Se", "Se", "Ga", "Ga", "Se", "Se", "Ga", "Ga", "Se", "Se", "Ga", "Ga", "Se", "Se", "Ga", "Ga", "Se", "Se", "Ga", "Ga", "Se", "Se", "Ga", "Ga", "Se", "Se", "Ru", "Ru", "Ru", "Ru", "Ru", "Ru", "Ru", "Ru", "Al", "Al", "Al", "Al", "Al", "Al", "Al", "Al", "Ru", "Ru", "Ru", "Ru", "Ru", "Ru", "Ru", "Ru", "Al", "Al", "Al", "Al", "Al", "Al", "Al", "Al", "Ru", "Ru", "Ru", "Ru", "Ru", "Ru", "Ru", "Ru", "Al", "Al", "Al", "Al", "Al", "Al", "Al", "Al", "Ru", "Ru", "Ru", "Ru", "Ru", "Ru", "Ru", "Ru", "Al", "Al", "Al", "Al", "Al", "Al", "Al", "Al", "Ru", "Ru", "Ru", "Ru", "Ru", "Ru", "Ru", "Ru", "Al", "Al", "Al", "Al", "Al", "Al", "Al", "Al"], "positions_A": [[-16.078, 3.62, 21.799], [-16.073, 3.639, 19.395], [-16.046, 5.836, 22.841], [-16.057, 5.687, 18.0], [-17.918, 6.883, 21.645], [-17.944, 6.868, 19.202], [-17.956, 9.025, 22.855], [-18.141, 9.016, 18.011], [-12.323, 3.677, 21.733], [-12.335, 3.723, 19.308], [-12.305, 5.868, 22.804], [-12.198, 5.881, 17.976], [-14.192, 6.886, 21.581], [-14.183, 6.952, 19.094], [-14.213, 9.032, 22.784], [-14.409, 9.104, 17.717], [-16.108, 10.105, 21.657], [-16.182, 10.071, 19.206], [-16.047, 12.261, 22.864], [-16.083, 12.324, 18.22], [-8.596, 3.637, 21.755], [-8.643, 3.64, 19.327], [-8.588, 5.794, 22.939], [-8.401, 5.742, 18.04], [-10.375, 6.873, 21.643], [-10.325, 6.909, 19.182], [-10.453, 9.06, 22.756], [-10.483, 9.098, 18.034], [-12.36, 10.142, 21.62], [-12.481, 10.091, 19.164], [-12.351, 12.272, 22.867], [-12.422, 12.348, 18.078], [-4.716, -1.519, 15.591], [-8.651, -0.447, 15.594], [-0.046, -0.114, 15.601], [-3.965, 1.299, 15.543], [-7.91, 2.458, 15.601], [-3.262, 4.06, 15.549], [-7.329, 5.321, 15.584], [-2.566, 6.82, 15.494], [-4.985, 6.134, 15.443], [-7.063, -2.426, 15.386], [-9.608, 4.434, 15.367], [-2.384, -0.824, 15.364], [-6.336, 0.437, 15.372], [-1.57, 1.989, 15.358], [-5.63, 3.314, 15.353], [-0.86, 4.817, 15.392], [-4.571, 7.51, 13.337], [-6.68, -1.015, 13.337], [-9.258, 5.887, 13.337], [-1.992, 0.609, 13.337], [-5.977, 1.827, 13.337], [-1.289, 3.451, 13.337], [-5.274, 4.669, 13.337], [-9.962, 3.045, 13.337], [-2.93, 5.481, 13.408], [-6.914, 6.699, 13.408], [-7.618, 3.857, 13.408], [-2.227, 8.322, 13.408], [-4.336, -0.203, 13.408], [-9.024, -1.827, 13.408], [-3.633, 2.639, 13.408], [-8.321, 1.015, 13.408], [-2.578, 6.902, 11.261], [-6.563, 8.12, 11.261], [-7.266, 5.278, 11.261], [-11.251, 6.496, 11.261], [-3.985, 1.218, 11.261], [-8.672, -0.406, 11.261], [-3.282, 4.06, 11.261], [-7.969, 2.436, 11.261], [-10.313, 1.624, 11.226], [-4.922, 6.09, 11.226], [-5.625, 3.248, 11.226], [-9.61, 4.466, 11.226], [-4.219, 8.932, 11.226], [-8.907, 7.308, 11.226], [-1.641, 2.03, 11.226], [-6.328, 0.406, 11.226], [-9.962, 3.045, 9.123], [-4.571, 7.51, 9.123], [-5.274, 4.669, 9.123], [-9.258, 5.887, 9.123], [-1.992, 0.609, 9.123], [-6.68, -1.015, 9.123], [-1.289, 3.451, 9.123], [-5.977, 1.827, 9.123], [-8.321, 1.015, 9.146], [-2.93, 5.481, 9.146], [-3.633, 2.639, 9.146], [-7.618, 3.857, 9.146], [-2.227, 8.322, 9.146], [-6.914, 6.699, 9.146], [-9.024, -1.827, 9.146], [-4.336, -0.203, 9.146], [-7.969, 2.436, 7.014], [-2.578, 6.902, 7.014], [-3.282, 4.06, 7.014], [-7.266, 5.278, 7.014], [0.0, 0.0, 7.014], [-4.688, -1.624, 7.014], [-8.672, -0.406, 7.014], [-3.985, 1.218, 7.014], [-6.328, 0.406, 7.013], [-0.938, 4.872, 7.013], [-1.641, 2.03, 7.013], [-5.625, 3.248, 7.013], [-9.61, 4.466, 7.013], [-4.922, 6.09, 7.013], [-7.032, -2.436, 7.013], [-2.344, -0.812, 7.013]]}}, {"contact_thickness": "6 planes", "contact_strains": [0.0133, -0.0405], "area_A2": 97.44, "weight": 0.5, "values": {"electron_barrier_eV": 0.972, "hole_barrier_eV": 2.016, "work_function_of_slab_underside_eV": 4.86, "vacuum_level_change_on_adding_sheet_eV": -0.564, "rigid_work_of_separation_J_per_m2": 0.971, "spacing_between_outer_planes_A": 2.539}, "largest_force_eV_per_A": 0.018, "structure_from_learned_potential": {"cell_A": [[-1.875, 9.743, 0.0], [-9.376, -3.248, 0.0], [0.0, 0.0, 32.094]], "symbols": ["Ga", "Ga", "Se", "Se", "Ga", "Ga", "Se", "Se", "Ga", "Ga", "Se", "Se", "Ga", "Ga", "Se", "Se", "Ga", "Ga", "Se", "Se", "Ga", "Ga", "Se", "Se", "Ga", "Ga", "Se", "Se", "Ga", "Ga", "Se", "Se", "Ru", "Ru", "Ru", "Ru", "Ru", "Ru", "Ru", "Ru", "Al", "Al", "Al", "Al", "Al", "Al", "Al", "Al", "Ru", "Ru", "Ru", "Ru", "Ru", "Ru", "Ru", "Ru", "Al", "Al", "Al", "Al", "Al", "Al", "Al", "Al", "Ru", "Ru", "Ru", "Ru", "Ru", "Ru", "Ru", "Ru", "Al", "Al", "Al", "Al", "Al", "Al", "Al", "Al", "Ru", "Ru", "Ru", "Ru", "Ru", "Ru", "Ru", "Ru", "Al", "Al", "Al", "Al", "Al", "Al", "Al", "Al", "Ru", "Ru", "Ru", "Ru", "Ru", "Ru", "Ru", "Ru", "Al", "Al", "Al", "Al", "Al", "Al", "Al", "Al", "Ru", "Ru", "Ru", "Ru", "Ru", "Ru", "Ru", "Ru", "Al", "Al", "Al", "Al", "Al", "Al", "Al", "Al"], "positions_A": [[-14.156, 6.821, 23.724], [-14.131, 6.875, 21.199], [-14.184, 8.954, 24.986], [-14.371, 9.039, 19.857], [-16.065, 10.031, 23.831], [-16.128, 10.011, 21.348], [-16.021, 12.21, 25.017], [-16.012, 12.247, 20.331], [-10.358, 6.791, 23.748], [-10.27, 6.826, 21.254], [-10.42, 8.985, 24.88], [-10.452, 9.055, 20.174], [-12.358, 10.055, 23.771], [-12.457, 10.013, 21.299], [-12.311, 12.21, 24.993], [-12.333, 12.275, 20.258], [-14.168, 13.369, 23.868], [-14.158, 13.396, 21.424], [-14.147, 15.543, 24.972], [-14.032, 15.55, 20.064], [-6.685, 6.802, 23.937], [-6.632, 6.8, 21.514], [-6.643, 9.013, 24.992], [-6.64, 8.848, 20.145], [-8.509, 10.08, 23.783], [-8.507, 10.054, 21.317], [-8.549, 12.211, 25.038], [-8.692, 12.204, 20.122], [-10.418, 13.332, 23.899], [-10.435, 13.323, 21.452], [-10.444, 15.484, 25.094], [-10.206, 15.406, 20.143], [-4.704, -1.544, 17.762], [-8.643, -0.448, 17.76], [-0.05, -0.1, 17.74], [-3.954, 1.296, 17.698], [-7.916, 2.44, 17.75], [-3.278, 4.043, 17.709], [-7.331, 5.324, 17.756], [-2.566, 6.841, 17.647], [-4.968, 6.111, 17.569], [-7.059, -2.421, 17.529], [-9.612, 4.439, 17.502], [-2.391, -0.814, 17.502], [-6.32, 0.416, 17.515], [-1.562, 1.997, 17.5], [-5.634, 3.296, 17.499], [-0.89, 4.83, 17.543], [-4.571, 7.51, 15.492], [-6.68, -1.015, 15.492], [-9.258, 5.887, 15.492], [-1.992, 0.609, 15.492], [-5.977, 1.827, 15.492], [-1.289, 3.451, 15.492], [-5.274, 4.669, 15.492], [-9.962, 3.045, 15.492], [-2.93, 5.481, 15.541], [-6.914, 6.699, 15.541], [-7.618, 3.857, 15.541], [-2.227, 8.322, 15.541], [-4.336, -0.203, 15.541], [-9.024, -1.827, 15.541], [-3.633, 2.639, 15.541], [-8.321, 1.015, 15.541], [-2.578, 6.902, 13.398], [-6.563, 8.12, 13.398], [-7.266, 5.278, 13.398], [-11.251, 6.496, 13.398], [-3.985, 1.218, 13.398], [-8.672, -0.406, 13.398], [-3.282, 4.06, 13.398], [-7.969, 2.436, 13.398], [-10.313, 1.624, 13.362], [-4.922, 6.09, 13.362], [-5.625, 3.248, 13.362], [-9.61, 4.466, 13.362], [-4.219, 8.932, 13.362], [-8.907, 7.308, 13.362], [-1.641, 2.03, 13.362], [-6.328, 0.406, 13.362], [-9.962, 3.045, 11.236], [-4.571, 7.51, 11.236], [-5.274, 4.669, 11.236], [-9.258, 5.887, 11.236], [-1.992, 0.609, 11.236], [-6.68, -1.015, 11.236], [-1.289, 3.451, 11.236], [-5.977, 1.827, 11.236], [-8.321, 1.015, 11.27], [-2.93, 5.481, 11.27], [-3.633, 2.639, 11.27], [-7.618, 3.857, 11.27], [-2.227, 8.322, 11.27], [-6.914, 6.699, 11.27], [-9.024, -1.827, 11.27], [-4.336, -0.203, 11.27], [-7.969, 2.436, 9.139], [-2.578, 6.902, 9.139], [-3.282, 4.06, 9.139], [-7.266, 5.278, 9.139], [0.0, 0.0, 9.139], [-4.688, -1.624, 9.139], [-8.672, -0.406, 9.139], [-3.985, 1.218, 9.139], [-6.328, 0.406, 9.104], [-0.938, 4.872, 9.104], [-1.641, 2.03, 9.104], [-5.625, 3.248, 9.104], [-9.61, 4.466, 9.104], [-4.922, 6.09, 9.104], [-7.032, -2.436, 9.104], [-2.344, -0.812, 9.104], [-5.977, 1.827, 7.0], [-9.962, 3.045, 7.0], [-1.289, 3.451, 7.0], [-5.274, 4.669, 7.0], [-9.258, 5.887, 7.0], [-4.571, 7.51, 7.0], [-6.68, -1.015, 7.0], [-1.992, 0.609, 7.0], [-4.336, -0.203, 7.031], [-8.321, 1.015, 7.031], [-9.024, -1.827, 7.031], [-3.633, 2.639, 7.031], [-7.618, 3.857, 7.031], [-2.93, 5.481, 7.031], [-6.914, 6.699, 7.031], [-2.227, 8.322, 7.031]]}, "structure_after_dft": {"cell_A": [[-1.875, 9.743, 0.0], [-9.376, -3.248, 0.0], [0.0, 0.0, 32.094]], "symbols": ["Ga", "Ga", "Se", "Se", "Ga", "Ga", "Se", "Se", "Ga", "Ga", "Se", "Se", "Ga", "Ga", "Se", "Se", "Ga", "Ga", "Se", "Se", "Ga", "Ga", "Se", "Se", "Ga", "Ga", "Se", "Se", "Ga", "Ga", "Se", "Se", "Ru", "Ru", "Ru", "Ru", "Ru", "Ru", "Ru", "Ru", "Al", "Al", "Al", "Al", "Al", "Al", "Al", "Al", "Ru", "Ru", "Ru", "Ru", "Ru", "Ru", "Ru", "Ru", "Al", "Al", "Al", "Al", "Al", "Al", "Al", "Al", "Ru", "Ru", "Ru", "Ru", "Ru", "Ru", "Ru", "Ru", "Al", "Al", "Al", "Al", "Al", "Al", "Al", "Al", "Ru", "Ru", "Ru", "Ru", "Ru", "Ru", "Ru", "Ru", "Al", "Al", "Al", "Al", "Al", "Al", "Al", "Al", "Ru", "Ru", "Ru", "Ru", "Ru", "Ru", "Ru", "Ru", "Al", "Al", "Al", "Al", "Al", "Al", "Al", "Al", "Ru", "Ru", "Ru", "Ru", "Ru", "Ru", "Ru", "Ru", "Al", "Al", "Al", "Al", "Al", "Al", "Al", "Al"], "positions_A": [[-14.161, 6.81, 23.72], [-14.15, 6.908, 21.234], [-14.182, 8.959, 24.925], [-14.373, 9.054, 19.838], [-16.072, 10.039, 23.796], [-16.132, 10.014, 21.344], [-16.008, 12.199, 24.996], [-16.031, 12.268, 20.348], [-10.34, 6.811, 23.773], [-10.286, 6.856, 21.308], [-10.418, 8.992, 24.897], [-10.444, 9.052, 20.166], [-12.329, 10.066, 23.761], [-12.444, 10.02, 21.306], [-12.316, 12.204, 24.995], [-12.361, 12.283, 20.242], [-14.16, 13.36, 23.862], [-14.162, 13.419, 21.435], [-14.14, 15.546, 24.942], [-14.042, 15.58, 20.102], [-6.667, 6.802, 23.932], [-6.648, 6.828, 21.527], [-6.641, 9.014, 24.984], [-6.649, 8.879, 20.143], [-8.51, 10.068, 23.786], [-8.53, 10.06, 21.342], [-8.543, 12.209, 24.998], [-8.712, 12.21, 20.143], [-10.431, 13.315, 23.895], [-10.457, 13.326, 21.468], [-10.429, 15.473, 25.072], [-10.234, 15.429, 20.177], [-4.706, -1.526, 17.722], [-8.65, -0.448, 17.724], [-0.042, -0.118, 17.723], [-3.965, 1.298, 17.669], [-7.911, 2.449, 17.726], [-3.264, 4.062, 17.668], [-7.33, 5.313, 17.717], [-2.575, 6.827, 17.608], [-4.988, 6.13, 17.58], [-7.058, -2.428, 17.523], [-9.61, 4.432, 17.504], [-2.384, -0.82, 17.501], [-6.33, 0.428, 17.508], [-1.567, 1.988, 17.495], [-5.63, 3.313, 17.494], [-0.866, 4.817, 17.534], [-4.571, 7.51, 15.477], [-6.68, -1.015, 15.477], [-9.258, 5.887, 15.477], [-1.992, 0.609, 15.477], [-5.977, 1.827, 15.477], [-1.289, 3.451, 15.477], [-5.274, 4.669, 15.477], [-9.962, 3.045, 15.477], [-2.93, 5.481, 15.532], [-6.914, 6.699, 15.532], [-7.618, 3.857, 15.532], [-2.227, 8.322, 15.532], [-4.336, -0.203, 15.532], [-9.024, -1.827, 15.532], [-3.633, 2.639, 15.532], [-8.321, 1.015, 15.532], [-2.578, 6.902, 13.389], [-6.563, 8.12, 13.389], [-7.266, 5.278, 13.389], [-11.251, 6.496, 13.389], [-3.985, 1.218, 13.389], [-8.672, -0.406, 13.389], [-3.282, 4.06, 13.389], [-7.969, 2.436, 13.389], [-10.313, 1.624, 13.364], [-4.922, 6.09, 13.364], [-5.625, 3.248, 13.364], [-9.61, 4.466, 13.364], [-4.219, 8.932, 13.364], [-8.907, 7.308, 13.364], [-1.641, 2.03, 13.364], [-6.328, 0.406, 13.364], [-9.962, 3.045, 11.243], [-4.571, 7.51, 11.243], [-5.274, 4.669, 11.243], [-9.258, 5.887, 11.243], [-1.992, 0.609, 11.243], [-6.68, -1.015, 11.243], [-1.289, 3.451, 11.243], [-5.977, 1.827, 11.243], [-8.321, 1.015, 11.258], [-2.93, 5.481, 11.258], [-3.633, 2.639, 11.258], [-7.618, 3.857, 11.258], [-2.227, 8.322, 11.258], [-6.914, 6.699, 11.258], [-9.024, -1.827, 11.258], [-4.336, -0.203, 11.258], [-7.969, 2.436, 9.138], [-2.578, 6.902, 9.138], [-3.282, 4.06, 9.138], [-7.266, 5.278, 9.138], [0.0, 0.0, 9.138], [-4.688, -1.624, 9.138], [-8.672, -0.406, 9.138], [-3.985, 1.218, 9.138], [-6.328, 0.406, 9.129], [-0.938, 4.872, 9.129], [-1.641, 2.03, 9.129], [-5.625, 3.248, 9.129], [-9.61, 4.466, 9.129], [-4.922, 6.09, 9.129], [-7.032, -2.436, 9.129], [-2.344, -0.812, 9.129], [-5.977, 1.827, 7.013], [-9.962, 3.045, 7.013], [-1.289, 3.451, 7.013], [-5.274, 4.669, 7.013], [-9.258, 5.887, 7.013], [-4.571, 7.51, 7.013], [-6.68, -1.015, 7.013], [-1.992, 0.609, 7.013], [-4.336, -0.203, 7.026], [-8.321, 1.015, 7.026], [-9.024, -1.827, 7.026], [-3.633, 2.639, 7.026], [-7.618, 3.857, 7.026], [-2.93, 5.481, 7.026], [-6.914, 6.699, 7.026], [-2.227, 8.322, 7.026]]}}], "notes_on_the_results": {"notes": ["in the first cell, the atoms of the sheet's lowest plane lie from 2.24 to 2.75 Å over the contact's top plane, and the barriers are means over places that differ by up to 0.13 eV", "in the second cell, the atoms of the sheet's lowest plane lie from 2.23 to 2.74 Å over the contact's top plane, and the barriers are means over places that differ by up to 0.14 eV", "some of the sheet's atoms lie about a bond's length from the contact's, so mixed states may lie in its gap"]}, "run_times": ["starting structure from the learned potential PET-MAD, 2 runs (112 to 128 atoms): 46 to 51 s each on 16 vCPUs (Intel Xeon).", "r²SCAN+rVV10 relaxation in our DFT code, 2 runs (112 to 128 atoms): 377 to 718 s each on 60 vCPUs (Intel Xeon).", "r²SCAN+rVV10 single point in our DFT code, 2 runs (112 to 128 atoms): 262 to 301 s each on 60 vCPUs (Intel Xeon).", "r²SCAN+rVV10 single points on the whole and its two parts in our DFT code, 2 runs (112 to 128 atoms): 154 to 275 s each on 60 vCPUs (AMD EPYC, Intel Xeon)."]}